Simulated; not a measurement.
{"formula": "BaP3", "space_group": "P2_1/c", "property": "Seebeck coefficient against doping and temperature", "of": {"carriers": "electrons"}, "method": {"name": "Boltzmann equation at a constant relaxation time, on HSE06's bands with spin–orbit coupling, as our own script fitted them to its levels and r²SCAN's", "program": "The DFT code and BoltzTraP2 26.3.1", "known_error": "In our only tests with gaps over 1 eV in r²SCAN, on three oxides and TiCoSb, whose gaps reach 2.2 eV, it fell short of all 14 measured coefficients, typically by a third."}, "notes": ["BoltzTraP2 interpolated the bands from 480 k-points that symmetry leaves distinct, and misses further points near the edges by about 3 meV.", "Each mass is that of one parabolic band with as many electrons and the same conductivity or Seebeck coefficient.", "The values without an axis are for grains of all orientations side by side. In so low a symmetry the axes are the conductivity's principal ones, which are found anew at each doping and temperature.", "While one sign of carrier conducts, the coefficient depends on how the relaxation time changes with energy, and not on its length. The second set of values has scattering in proportion to the density of states, which in doped crystals missed measurements by more, nearly always falling short, and sometimes had the wrong sign.", "The highest power factor is sought among the dopings of 10¹⁷ to 10²¹ per cm³ that give the coefficient the carriers' own sign, and leave the Fermi level within 0.5 eV of the gap.", "Doping only moves the Fermi level in the static crystal's bands, which is crude at 10²¹ per cm³. Phonon drag and polarons are left out, and whether the crystal can be so doped or so heated isn't calculated.", "The remaining notes are on the crystal's structure and ground state.", "A real form can lie above another if it is made at high pressure or temperature. DFT can also misrank two forms, as r²SCAN puts rutile above anatase, and hcp Co above bcc.", "The gap in r²SCAN+rVV10 is typically 20 to 30% too narrow, by our tests."], "values": {"net_doping_per_cm3": [1e+18, 1e+19, 1e+20, 1e+21], "seebeck_coefficient_microvolt_per_K": {"300 K": [-647, -450, -258, -93], "600 K": [-731, -532, -335, -146], "900 K": [-770, -572, -374, -179]}, "seebeck_coefficient_with_scattering_by_density_of_states_microvolt_per_K": {"300 K": [-563, -367, -184, -59], "600 K": [-675, -477, -282, -112], "900 K": [-730, -532, -335, -149]}, "seebeck_coefficient_by_axis_microvolt_per_K": {"best conducting": {"300 K": [-639, -442, -249, -84], "600 K": [-719, -521, -324, -134], "900 K": [-758, -560, -362, -167]}, "second": {"300 K": [-653, -456, -264, -114], "600 K": [-738, -540, -343, -163], "900 K": [-786, -587, -389, -191]}, "third": {"300 K": [-666, -468, -279, -93], "600 K": [-752, -554, -356, -156], "900 K": [-780, -582, -384, -190]}}, "conductivity_over_relaxation_time_1e18_per_ohm_m_s": {"300 K": [0.031, 0.31, 3.0, 25], "600 K": [0.024, 0.24, 2.4, 21], "900 K": [0.02, 0.2, 2.0, 18]}, "conductivity_over_relaxation_time_by_axis_1e18_per_ohm_m_s": {"best conducting": {"300 K": [0.056, 0.56, 5.4, 41], "600 K": [0.041, 0.4, 4.0, 33], "900 K": [0.031, 0.31, 3.1, 27]}, "second": {"300 K": [0.02, 0.2, 2.0, 17], "600 K": [0.016, 0.16, 1.6, 16], "900 K": [0.015, 0.14, 1.4, 14]}, "third": {"300 K": [0.017, 0.17, 1.7, 17], "600 K": [0.016, 0.16, 1.6, 15], "900 K": [0.014, 0.14, 1.4, 13]}}, "fermi_level_above_the_conduction_band_bottom_eV": {"300 K": [-0.12, -0.06, 0.0, 0.1], "600 K": [-0.31, -0.2, -0.07, 0.07], "900 K": [-0.53, -0.35, -0.17, 0.03]}, "conductivity_mass_in_electron_masses": {"300 K": [0.9, 0.91, 0.93, 1.1], "600 K": [1.2, 1.2, 1.2, 1.3], "900 K": [1.4, 1.4, 1.4, 1.6]}, "seebeck_mass_in_electron_masses": {"300 K": [3.3, 3.3, 3.4, 3.3], "600 K": [3.1, 3.1, 3.1, 2.9], "900 K": [2.8, 2.8, 2.8, 2.7]}, "highest_power_factor_over_relaxation_time_1e10_W_per_m_K2_s": {"300 K": 26, "600 K": 47, "900 K": 57}, "doping_at_that_power_factor_per_cm3": {"300 K": 4e+20, "600 K": 7e+20, "900 K": 9e+20}, "seebeck_coefficient_at_that_power_factor_microvolt_per_K": {"300 K": -156, "600 K": -176, "900 K": -185}, "gap_of_these_bands_eV": 2.05}, "structure": {"cell": {"a": 6.502, "b": 7.759, "c": 8.19, "beta": 104.81}, "sites": [["Ba", "4e", 0.1894, 0.1133, 0.3027], ["P", "4e", 0.1964, 0.7281, 0.5423], ["P", "4e", 0.3098, 0.5396, 0.1865], ["P", "4e", 0.4609, 0.6311, 0.4443]], "relaxed_in": "r²SCAN+rVV10", "starting_structure": "a calculated one from the Materials Project"}, "ground_state": {"method": "r²SCAN+rVV10", "program": "dft", "energy_above_hull_meV_per_atom": 12, "magnetic_order": "none"}, "notes_on_the_results": {"notes": ["The bands are r²SCAN's, corrected by a fit to HSE06's own levels at 37 k-points. Near the edges the fit misses a point that is left out of it by about 6 meV, on average.", "The bands have a gap of 2.05 eV, against a gap of 1.62 eV in r²SCAN with spin–orbit coupling.", "Within 0.3 eV of their bottom, the conduction bands have minima at the zone-boundary point k = (0.5, 0, −0.5) (one valley, shared by 2 bands), at a point near k = (0.5, 0.19, 0) (2 valleys, 0.01 eV higher), at a point near k = (0.17, 0, −0.35) (2 valleys, 0.04 eV higher), at the zone-boundary point k = (0, 0.5, 0) (one valley, shared by 2 bands, 0.12 eV higher) and further off at other points. Here k is in the reciprocal axes of the conventional cell. Valleys with a barrier of under 15 meV between them count as one.", "The remaining notes are on the crystal's structure and ground state.", "The crystal lies 12 meV per atom above another structure of this formula, one from the Materials Project in space group C2/m."]}, "run_times": {"this_property": ["r²SCAN single point (16 atoms, 24 k-points): 15 s on 4 vCPUs (Intel Xeon).", "r²SCAN single point (16 atoms, 96 k-points): 8 s on 16 vCPUs (Intel Xeon).", "r²SCAN single point with band energies, 3 runs (16 atoms, 24 k-points): from 8 s (bands at 37 k-points) to 17 s (bands at 97 k-points) on 16 vCPUs (Intel Xeon), summing to 41 s.", "r²SCAN+SOC single point with band energies, 8 runs (16 atoms, 24 k-points): from 13 s (bands at 6 k-points) to 1.8 min (bands at 128 k-points) on 16 vCPUs (Intel Xeon), summing to 7.4 min.", "Gaussian-process model of a hybrid's correction to the bands, 3 runs: 3 to 6 s each on 4 vCPUs (AMD EPYC), summing to 12 s.", "HSE06+SOC single point with band energies, 2 runs (16 atoms, 12 k-points, light settings): 3.5 min (bands at 13 k-points) and 4.2 min (bands at 18 k-points) on 16 vCPUs (Intel Xeon).", "BoltzTraP2, band interpolation and Boltzmann transport (16 atoms, 14 bands, 480 irreducible k-points): 6 s on 4 vCPUs (AMD EPYC).", "BoltzTraP2, band interpolation and search for valleys (16 atoms, 14 bands, 480 irreducible k-points): 3 s on 4 vCPUs (AMD EPYC).", "Together these used 4.3 vCPU-hours."]}}